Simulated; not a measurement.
{"formula": "LiRhZrO4", "space_group": "Imma", "property": "band gap", "method": {"name": "HSE06, without phonons or spin–orbit coupling, but for the values that name the coupling", "program": "dft", "known_error": "In our tests on 13 compounds of Ru, Rh or Os without moments, to which it gave under 2.3 eV, HSE06's gap was always wider than the measured one, by 0.35 eV on average."}, "notes": ["If this gap lies between the filled and the empty d levels of Rh, excitations within that shell can absorb light far below it.", "Coordinates of k are in the reciprocal axes of the conventional cell."], "structure": {"cell": {"a": 6.129, "b": 6.4, "c": 8.316}, "sites": [["Li", "4e", 0, 0.25, 0.6156], ["Rh", "4c", 0.25, 0.25, 0.25], ["Zr", "4a", 0, 0, 0], ["O", "8h", 0, 0.0326, 0.2524], ["O", "8i", 0.2242, 0.25, 1.0002]], "relaxed_in": "r²SCAN", "starting_structure": "a calculated one from the Alexandria database"}, "values": {"band_gap_eV": 3.03, "gap_type": "direct", "valence_top_at": "zone-boundary point k = (0, 0, 1)", "conduction_bottom_at": "zone-boundary point k = (0, 0, 1)", "least_direct_gap_eV": 3.03, "band_gap_with_spin_orbit_eV": 3.04}, "ground_state": {"method": "r²SCAN", "program": "dft", "energy_above_hull_meV_per_atom": 69, "band_gap_eV": 1.55, "magnetic_order": "none"}, "notes_on_the_results": {"notes": ["The gap with spin–orbit coupling is HSE06's, plus the 0.01 eV that the coupling adds to the gap in r²SCAN on this structure."]}, "run_times": {"this_property": ["HSE06 single point (14 atoms, 4×4×4 k-mesh): 24 s on 16 vCPUs (Intel Xeon).", "r²SCAN+SOC single point with band energies (14 atoms, 4×4×4 k-mesh, with a search for the band edges over many further k-points): 14 s on 16 vCPUs (Intel Xeon).", "Together these used 10 vCPU-minutes.", "Of these, the runs added for a study of the band edges with spin–orbit coupling (methods run: r²SCAN+SOC) used 3.7 vCPU-minutes.", "A calculation may also rest on runs that weren't added for it."]}}